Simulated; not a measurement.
{"formula": "CuSeO4", "space_group": "Pnma", "property": "infrared spectrum", "method": {"name": "r²SCAN, from the harmonic vibrations at Γ and the Born charges, with those charges from Berry phases, and with the electronic permittivity in HSE06", "program": "dft", "known_error": "In our tests of r²SCAN on 200 measured infrared and Raman lines of 41 crystals, half of the frequencies were within 1.6% and nine in ten within 7%, soft ones worst, but no intensity was compared with a measurement; none of those tests was on a magnet."}, "notes": ["In our tests HSE06's electronic permittivity was 5% below the measured one in MnO, and 7 to 25% below PBEsol+U's in four oxides.", "By symmetry, the optical modes are 9Ag + 6B1g + 9B2g + 6B3g, seen in Raman spectra alone; 11B1u + 8B2u + 11B3u, seen in infrared spectra alone; and 9Au, seen in neither.", "Only a few kinds of bond are examined in naming a mode's motion, so it may also stretch others.", "The lines are at their harmonic, transverse frequencies. Stability away from Γ wasn't calculated. Intensities are areas, averaged over directions and for a mole of the formula as it's written. A relative one has the largest as 100, and is null where symmetry forbids the line. Brackets give the direction of the field that is absorbed. Only the main shares of the kinetic energy are given.", "The remaining notes are on the crystal's structure and ground state.", "r²SCAN can choose the wrong magnetic order, or give one to a crystal that really has none."], "caution": "The crystal's structure or ground state is in some doubt; see the notes after the results.", "values": {"infrared_active_lines": 30, "strongest_line_cm-1": 709, "its_intensity_km_per_mol": 665, "total_intensity_km_per_mol": 3069, "highest_polar_longitudinal_frequency_cm-1": 962, "lines": [{"frequency_cm-1": 63, "symmetry": "B3u (∥ a)", "relative_intensity": 0, "raman_active": false, "kinetic_energy": "O 35%, Cu 34%, Se 31%"}, {"frequency_cm-1": 79, "symmetry": "Au", "relative_intensity": null, "raman_active": false, "kinetic_energy": "Cu 94%"}, {"frequency_cm-1": 85, "symmetry": "B2u (∥ b)", "relative_intensity": 1, "raman_active": false, "kinetic_energy": "Cu 92%"}, {"frequency_cm-1": 86, "symmetry": "B3g", "relative_intensity": null, "raman_active": true, "kinetic_energy": "Se 57%, O 43%", "motion": "shifts SeO₄ groups"}, {"frequency_cm-1": 87, "symmetry": "Ag", "relative_intensity": null, "raman_active": true, "kinetic_energy": "O 58%, Se 42%", "motion": "shifts SeO₄ groups"}, {"frequency_cm-1": 121, "symmetry": "Au", "relative_intensity": null, "raman_active": false, "kinetic_energy": "Cu 49%, O 27%, Se 24%"}, {"frequency_cm-1": 123, "symmetry": "B2g", "relative_intensity": null, "raman_active": true, "kinetic_energy": "O 69%, Se 31%", "motion": "shifts SeO₄ groups"}, {"frequency_cm-1": 129, "symmetry": "B1u (∥ c)", "relative_intensity": 4, "raman_active": false, "kinetic_energy": "O 70%, Cu 18%"}, {"frequency_cm-1": 135, "symmetry": "Au", "relative_intensity": null, "raman_active": false, "kinetic_energy": "Cu 49%, O 34%, Se 16%"}, {"frequency_cm-1": 135, "symmetry": "B3u (∥ a)", "relative_intensity": 7, "raman_active": false, "kinetic_energy": "Cu 66%, O 25%"}, {"frequency_cm-1": 139, "symmetry": "B1g", "relative_intensity": null, "raman_active": true, "kinetic_energy": "O 54%, Se 46%", "motion": "shifts SeO₄ groups"}, {"frequency_cm-1": 148, "symmetry": "B1u (∥ c)", "relative_intensity": 2, "raman_active": false, "kinetic_energy": "Cu 62%, Se 24%"}, {"frequency_cm-1": 155, "symmetry": "B1u (∥ c)", "relative_intensity": 4, "raman_active": false, "kinetic_energy": "O 44%, Cu 40%, Se 15%"}, {"frequency_cm-1": 162, "symmetry": "B2g", "relative_intensity": null, "raman_active": true, "kinetic_energy": "O 69%, Se 31%"}, {"frequency_cm-1": 162, "symmetry": "Au", "relative_intensity": null, "raman_active": false, "kinetic_energy": "O 66%, Cu 20%"}, {"frequency_cm-1": 164, "symmetry": "B2u (∥ b)", "relative_intensity": 0, "raman_active": false, "kinetic_energy": "O 65%, Cu 35%", "motion": "turns SeO₄ groups"}, {"frequency_cm-1": 169, "symmetry": "Ag", "relative_intensity": null, "raman_active": true, "kinetic_energy": "Se 51%, O 49%", "motion": "shifts SeO₄ groups"}, {"frequency_cm-1": 173, "symmetry": "B3g", "relative_intensity": null, "raman_active": true, "kinetic_energy": "O 100%", "motion": "turns SeO₄ groups"}, {"frequency_cm-1": 178, "symmetry": "B1g", "relative_intensity": null, "raman_active": true, "kinetic_energy": "O 85%", "motion": "turns SeO₄ groups"}, {"frequency_cm-1": 184, "symmetry": "B2u (∥ b)", "relative_intensity": 0, "raman_active": false, "kinetic_energy": "O 58%, Cu 42%"}, {"frequency_cm-1": 199, "symmetry": "B2u (∥ b)", "relative_intensity": 6, "raman_active": false, "kinetic_energy": "Cu 64%, O 19%, Se 17%"}, {"frequency_cm-1": 199, "symmetry": "Ag", "relative_intensity": null, "raman_active": true, "kinetic_energy": "O 80%, Se 20%", "motion": "turns SeO₄ groups"}, {"frequency_cm-1": 210, "symmetry": "B2g", "relative_intensity": null, "raman_active": true, "kinetic_energy": "Se 58%, O 42%", "motion": "shifts SeO₄ groups"}, {"frequency_cm-1": 217, "symmetry": "Au", "relative_intensity": null, "raman_active": false, "kinetic_energy": "O 50%, Cu 43%"}, {"frequency_cm-1": 217, "symmetry": "B3u (∥ a)", "relative_intensity": 5, "raman_active": false, "kinetic_energy": "O 58%, Cu 34%"}, {"frequency_cm-1": 219, "symmetry": "B1u (∥ c)", "relative_intensity": 0, "raman_active": false, "kinetic_energy": "Cu 65%, O 29%"}, {"frequency_cm-1": 240, "symmetry": "B3u (∥ a)", "relative_intensity": 5, "raman_active": false, "kinetic_energy": "Cu 58%, O 36%"}, {"frequency_cm-1": 270, "symmetry": "B3u (∥ a)", "relative_intensity": 6, "raman_active": false, "kinetic_energy": "O 55%, Cu 34%"}, {"frequency_cm-1": 286, "symmetry": "B3g", "relative_intensity": null, "raman_active": true, "kinetic_energy": "O 99%", "motion": "turns SeO₄ groups"}, {"frequency_cm-1": 292, "symmetry": "B1u (∥ c)", "relative_intensity": 1, "raman_active": false, "kinetic_energy": "Cu 51%, O 33%, Se 16%"}, {"frequency_cm-1": 299, "symmetry": "B1g", "relative_intensity": null, "raman_active": true, "kinetic_energy": "O 100%", "motion": "bends SeO₄ groups"}, {"frequency_cm-1": 304, "symmetry": "Au", "relative_intensity": null, "raman_active": false, "kinetic_energy": "O 82%", "motion": "bends SeO₄ groups"}, {"frequency_cm-1": 331, "symmetry": "B2u (∥ b)", "relative_intensity": 12, "raman_active": false, "kinetic_energy": "O 88%", "motion": "bends SeO₄ groups"}, {"frequency_cm-1": 333, "symmetry": "Ag", "relative_intensity": null, "raman_active": true, "kinetic_energy": "O 84%, Se 16%", "motion": "bends SeO₄ groups"}, {"frequency_cm-1": 351, "symmetry": "B1u (∥ c)", "relative_intensity": 0, "raman_active": false, "kinetic_energy": "O 64%, Se 27%", "motion": "bends SeO₄ groups"}, {"frequency_cm-1": 354, "symmetry": "B2g", "relative_intensity": null, "raman_active": true, "kinetic_energy": "O 84%, Se 16%", "motion": "bends SeO₄ groups"}, {"frequency_cm-1": 357, "symmetry": "Ag", "relative_intensity": null, "raman_active": true, "kinetic_energy": "O 76%, Se 24%", "motion": "bends SeO₄ groups"}, {"frequency_cm-1": 359, "symmetry": "B3u (∥ a)", "relative_intensity": 8, "raman_active": false, "kinetic_energy": "O 46%, Se 40%", "motion": "bends SeO₄ groups"}, {"frequency_cm-1": 368, "symmetry": "B1u (∥ c)", "relative_intensity": 17, "raman_active": false, "kinetic_energy": "O 73%, Se 23%", "motion": "bends SeO₄ groups"}, {"frequency_cm-1": 376, "symmetry": "B3g", "relative_intensity": null, "raman_active": true, "kinetic_energy": "O 96%", "motion": "bends SeO₄ groups"}, {"frequency_cm-1": 377, "symmetry": "B3u (∥ a)", "relative_intensity": 0, "raman_active": false, "kinetic_energy": "O 71%, Se 18%", "motion": "bends SeO₄ groups"}, {"frequency_cm-1": 378, "symmetry": "B2g", "relative_intensity": null, "raman_active": true, "kinetic_energy": "O 78%, Se 22%", "motion": "bends SeO₄ groups"}, {"frequency_cm-1": 389, "symmetry": "B1g", "relative_intensity": null, "raman_active": true, "kinetic_energy": "O 93%", "motion": "turns SeO₄ groups"}, {"frequency_cm-1": 422, "symmetry": "Ag", "relative_intensity": null, "raman_active": true, "kinetic_energy": "O 91%", "motion": "bends SeO₄ groups"}, {"frequency_cm-1": 425, "symmetry": "Au", "relative_intensity": null, "raman_active": false, "kinetic_energy": "O 79%, Cu 18%", "motion": "stretches Cu–O"}, {"frequency_cm-1": 429, "symmetry": "B2u (∥ b)", "relative_intensity": 8, "raman_active": false, "kinetic_energy": "O 79%, Cu 19%", "motion": "stretches Cu–O"}, {"frequency_cm-1": 430, "symmetry": "B2g", "relative_intensity": null, "raman_active": true, "kinetic_energy": "O 99%", "motion": "bends SeO₄ groups"}, {"frequency_cm-1": 463, "symmetry": "B3u (∥ a)", "relative_intensity": 16, "raman_active": false, "kinetic_energy": "O 84%, Cu 16%", "motion": "bends SeO₄ groups"}, {"frequency_cm-1": 479, "symmetry": "B1u (∥ c)", "relative_intensity": 12, "raman_active": false, "kinetic_energy": "O 82%, Cu 17%", "motion": "bends SeO₄ groups"}, {"frequency_cm-1": 486, "symmetry": "B3g", "relative_intensity": null, "raman_active": true, "kinetic_energy": "O 79%, Se 21%", "motion": "bends SeO₄ groups"}, {"frequency_cm-1": 500, "symmetry": "B1g", "relative_intensity": null, "raman_active": true, "kinetic_energy": "O 87%", "motion": "bends SeO₄ groups"}, {"frequency_cm-1": 511, "symmetry": "B2u (∥ b)", "relative_intensity": 31, "raman_active": false, "kinetic_energy": "O 72%, Se 17%", "motion": "bends SeO₄ groups"}, {"frequency_cm-1": 546, "symmetry": "Au", "relative_intensity": null, "raman_active": false, "kinetic_energy": "O 76%", "motion": "bends SeO₄ groups"}, {"frequency_cm-1": 687, "symmetry": "Ag", "relative_intensity": null, "raman_active": true, "kinetic_energy": "O 83%, Se 17%", "motion": "stretches Se–O antisymmetrically"}, {"frequency_cm-1": 709, "symmetry": "B3u (∥ a)", "relative_intensity": 100, "raman_active": false, "kinetic_energy": "O 85%", "motion": "stretches Se–O antisymmetrically"}, {"frequency_cm-1": 721, "symmetry": "B1u (∥ c)", "relative_intensity": 10, "raman_active": false, "kinetic_energy": "O 86%", "motion": "stretches Se–O antisymmetrically"}, {"frequency_cm-1": 753, "symmetry": "B2g", "relative_intensity": null, "raman_active": true, "kinetic_energy": "O 89%", "motion": "stretches Se–O"}, {"frequency_cm-1": 838, "symmetry": "Ag", "relative_intensity": null, "raman_active": true, "kinetic_energy": "O 94%", "motion": "stretches Se–O"}, {"frequency_cm-1": 843, "symmetry": "B1u (∥ c)", "relative_intensity": 41, "raman_active": false, "kinetic_energy": "O 94%", "motion": "stretches Se–O"}, {"frequency_cm-1": 848, "symmetry": "B3u (∥ a)", "relative_intensity": 25, "raman_active": false, "kinetic_energy": "O 95%", "motion": "stretches Se–O"}, {"frequency_cm-1": 849, "symmetry": "B2u (∥ b)", "relative_intensity": 72, "raman_active": false, "kinetic_energy": "O 84%, Se 16%", "motion": "stretches Se–O antisymmetrically"}, {"frequency_cm-1": 852, "symmetry": "Au", "relative_intensity": null, "raman_active": false, "kinetic_energy": "O 81%, Se 18%", "motion": "stretches Se–O antisymmetrically"}, {"frequency_cm-1": 862, "symmetry": "B2g", "relative_intensity": null, "raman_active": true, "kinetic_energy": "O 84%, Se 16%", "motion": "stretches Se–O antisymmetrically"}, {"frequency_cm-1": 870, "symmetry": "B3g", "relative_intensity": null, "raman_active": true, "kinetic_energy": "O 83%, Se 17%", "motion": "stretches Se–O antisymmetrically"}, {"frequency_cm-1": 878, "symmetry": "Ag", "relative_intensity": null, "raman_active": true, "kinetic_energy": "O 83%, Se 17%", "motion": "stretches Se–O antisymmetrically"}, {"frequency_cm-1": 879, "symmetry": "B1g", "relative_intensity": null, "raman_active": true, "kinetic_energy": "O 80%, Se 20%", "motion": "stretches Se–O antisymmetrically"}, {"frequency_cm-1": 889, "symmetry": "B1u (∥ c)", "relative_intensity": 63, "raman_active": false, "kinetic_energy": "O 81%, Se 19%", "motion": "stretches Se–O antisymmetrically"}, {"frequency_cm-1": 891, "symmetry": "B3u (∥ a)", "relative_intensity": 2, "raman_active": false, "kinetic_energy": "O 80%, Se 20%", "motion": "stretches Se–O antisymmetrically"}, {"frequency_cm-1": 898, "symmetry": "B2g", "relative_intensity": null, "raman_active": true, "kinetic_energy": "O 85%, Se 15%", "motion": "stretches Se–O"}]}, "structure": {"cell": {"a": 8.811, "b": 6.752, "c": 5.002}, "sites": [["Cu", "4a", 0, 0, 0], ["Se", "4c", 0.1848, 0.25, 0.4473], ["O", "4c", 0.1267, 0.25, 0.7553], ["O", "4c", 0.3773, 0.25, 0.4209], ["O", "8d", 0.1323, 0.0444, 0.2959]], "relaxed_in": "r²SCAN", "starting_structure": "a calculated one from the Materials Project"}, "ground_state": {"method": "r²SCAN", "program": "dft", "energy_above_hull_meV_per_atom": 0, "magnetic_order": "antiferromagnetic"}, "notes_on_the_results": {"notes": ["The Born charges, as means over directions and each element's atoms, are 2.27 for Cu, 3.96 for Se and −1.56 for O. A line's dipole needn't follow from the mean Born charges, since their principal values run from −2.84 to −0.86 for O.", "The remaining notes are on the crystal's structure and ground state.", "Without a U, the gap in r²SCAN of a compound with moments on an open d shell can be several times too narrow."]}, "run_times": {"this_property": ["r²SCAN finite-difference Γ-point phonons with their ground state (24 atoms, 72 k-points, spin-polarised): 11 min on 16 vCPUs (AMD EPYC).", "r²SCAN single point with Berry-phase polarisation, 22 runs (24 atoms, 240 k-points, spin-polarised): 33 s to 1.8 min each on 16 vCPUs (AMD EPYC), summing to 32 min.", "HSE06 single point (24 atoms, 36 k-points, spin-polarised): 68 s on 16 vCPUs (AMD EPYC).", "HSE06 DFPT permittivity and Born charges with their ground state (24 atoms, 36 k-points, further k-points of its own for the field's response, spin-polarised): 9.8 min on 32 vCPUs (AMD EPYC).", "Together these used 17 vCPU-hours."]}}